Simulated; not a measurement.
{"formula": "Cs3(SeO4)2", "space_group": "C2", "property": "magnetic ground state among collinear orders", "method": {"name": "r²SCAN", "program": "dft", "known_error": "On insulators without a U in our tests, it told rightly whether a magnet has a net moment or is an antiferromagnet in 124 of 135, missed measured ordered moments by 0.4 μB on average, and gave an order to 9 of 22 that really have none. Its competing phases and elements may have used any of our builds. Put on one zero, their energies agreed within 0.13 meV per atom in nine of ten, but about one magnetic run in fifty ended in another state."}, "notes": ["The moments are spins alone, and a site's is that within a sphere whose radius is about 0.4 of its atom's shortest bond.", "A label such as O2 counts that element's sites, in the structure's order.", "Where the moments lie on non-metals, the gap in r²SCAN can be far narrower than a hybrid functional's."], "caution": "Some of these results are doubtful; see the notes after them.", "structure": {"cell": {"a": 11.212, "b": 6.464, "c": 8.25, "beta": 114.78}, "sites": [["Cs", "2a", 0, 0, 0], ["Cs", "4c", 0.2188, 0.9872, 0.6299], ["Se", "4c", 0.0986, 0.4901, 0.7576], ["O", "4c", 0.0102, 0.7013, 0.7105], ["O", "4c", -0.0022, 0.2886, 0.3584], ["O", "4c", 0.146, 0.4173, 0.9654], ["O", "4c", 0.2224, 0.5076, 0.7023]], "relaxed_in": "r²SCAN", "starting_structure": "a calculated one from the Materials Project"}, "values": {"magnetic_order": "ferromagnetic", "kind_of_order_is_decided_in_this_method": false, "net_moment_μB_per_formula_unit": 1.0, "magnetisation_T": 0.043, "site_moments_μB": {"O2": 0.36, "O3": 0.07}}, "ground_state": {"method": "r²SCAN", "program": "dft", "energy_above_hull_meV_per_atom": 72}, "notes_on_the_results": {"notes": ["The lowest orders that were compared lie within 1 meV per magnetic atom of each other, so in this method the crystal would order only below about 10 K, if at all, unless other pairs of spins couple more strongly.", "The crystal's relaxation moved far from the starting structure.", "Another structure of this formula, one from the Materials Project in space group C2/m, lies 7 meV per atom below the crystal.", "The magnetic order is undecided, since the lowest states are too close to rank with confidence. One of them has opposed spins and no net moment, and the values are for another.", "This is the lowest state found from 16 collinear starts. With the full k-points, and relaxed only where that promised a gain, the best other state, in which the share of O2–O2 pairs that are opposed is all at 5.93 Å and half at 6.07 Å, lies within 0.1 meV per magnetic atom of it. The atoms that count as magnetic here are 1/4 of the O."]}}